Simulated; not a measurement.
{"formula": "Ba3Bi2InO9", "space_group": "P-3m1", "property": "optical response and colour of a metal", "method": {"name": "r²SCAN", "program": "dft", "known_error": "In our tests on 21 metals, its reflectance near 633 nm missed the measured one by 4 percentage points in the median, but by 19 to 28 in copper, TiN and AuAl₂, and in an earlier test by 38 in VN."}, "notes": ["The spectrum is that of independent particles, without local fields or spin–orbit coupling. The free electrons' damping isn't calculated, but taken as 0.1 eV. The transitions between bands are smeared by 0.1 eV, and their lifetimes, which would smooth peaks and dips, are left out.", "A reflectance is a flat surface's at normal incidence, and the colour is that of its mirror reflection in daylight. They and ε are means over polarisations. The film is free-standing and has that mean ε, and the sunlight is AM1.5G. The sphere is far smaller than the wavelength, and a value for a range is a mean over photon energy. The dip is the lowest clear local minimum from 390 to 750 nm, and its place is only rough.", "The lowest plasmon is taken as the first energy at which ε₁ rises through zero with an ε₂ under 2, or under 5 if that zero is sharp. The strongest peak of energy loss can lie far higher."], "caution": "The crystal's structure or ground state is in some doubt; see the notes after the results.", "values": {"unscreened_plasma_energy_of_free_electrons_eV": 2.68, "least_unscreened_plasma_energy_over_polarisations_eV": 1.76, "polarisation_of_plasmon_and_onset": "across c", "lowest_plasmon_eV": 1.33, "interband_onset_eV": 2.61, "width_of_clear_window_above_plasmon_eV": 1.28, "reflectance_percent": {"450 nm": 13, "550 nm": 12, "633 nm": 10, "650 nm": 10}, "permittivity_at_633_nm": {"ε1": 2.5, "ε2": 1.3}, "dip_in_reflectance": {"wavelength_nm": 620, "reflectance_percent": 10}, "interband_ε2": {"0.5 eV": 0.0, "0.75 eV": 0.0, "1 eV": 0.0, "1.25 eV": 0.44, "1.5 eV": 3.1, "2 eV": 1.1, "3 eV": 1.3, "5 eV": 1.4}, "colour_CIELAB": {"L*": 40, "a*": -4, "b*": -4, "C*": 5}, "sunlight_absorbed_by_an_opaque_piece_percent": 73, "daylight_through_a_10_nm_film_percent": 85, "width_of_hyperbolic_range_eV": 0.59, "absorption_of_a_small_sphere_in_water_um2_per_um3": {"400 to 700 nm": 7.3, "700 to 1350 nm": 17}, "mean_interband_ε2_from_800_to_2500_nm": 0.6}, "structure": {"cell": {"a": 6.048, "c": 7.417}, "sites": [["Ba", "1a", 0, 0, 0], ["Ba", "2d", "1/3", "2/3", 0.338], ["Bi", "2d", "1/3", "2/3", 0.8274], ["In", "1b", 0, 0, 0.5], ["O", "3e", 0.5, 0, 0], ["O", "6i", 0.1667, 0.8333, 0.6678]], "relaxed_in": "r²SCAN", "starting_structure": "a calculated one from the Alexandria database"}, "ground_state": {"method": "r²SCAN", "program": "dft", "energy_above_hull_meV_per_atom": 0, "magnetic_order": "none"}, "notes_on_the_results": {"notes": ["The free electrons' plasma energy is 2.68 eV (3.0 across c and 1.8 along c). The plasmon is given for light polarised across c, where the crystal conducts best. With the transitions between bands, the lowest plasmon lies at 1.33 eV, where that polarisation's ε₁ rises through zero and ε₂, with the free electrons' part, is 0.41. By axis, the lowest plasmons are: 1.33 eV across c and 0.64 eV along c.", "Up to 8 eV, the mean ε₂ of the transitions between bands has local peaks of 3.7 at 1.6 eV, 2.5 at 3.6 eV, 4.3 at 6.7 eV and 4.7 at 7.5 eV. For light polarised across c, the ε₂ of the transitions between bands first reaches 1 at 2.61 eV. It stays under 1 from the plasmon up to 2.61 eV, which is a clear window of 1.28 eV.", "At 633 nm, depending on the polarisation, it reflects 7% across c and 15% along c, a contrast of 8 points.", "Between 0.5 and 5 eV, a small sphere of it in water absorbs with its most prominent peak at 1.04 eV, where its cross-section for each volume is 91 μm² per μm³ and ε is −3.5 + 0.82i for the polarisation that absorbs most. The sphere's plasmon needs ε₁ near −3.5 and a small ε₂.", "From 0.69 eV to 1.28 eV the crystal is hyperbolic: ε₁ is negative for one polarisation and positive for another, and in both larger in size than ε₂. The loss matters least at 0.81 eV, where ε is −9.0 + 1.7i across c and 3.1 + 0.57i along c. Its lower end is set by the positive ε₁, and just beyond it ε is 0.85 + 0.96i along c. Its upper end is set by the negative ε₁, and just beyond it ε is −0.39 + 0.44i across c.", "The remaining notes are on the crystal's structure and ground state.", "By the formula's charges, its Bi has a partly filled s shell, so in the real crystal those ions may split into two valences and open a gap. In our tests BaBiO₃, SrBiO₃ and BiO₂ were metals with one Bi site, but had gaps in lower forms with two."]}, "run_times": {"this_property": ["r²SCAN single point with independent-particle optics (15 atoms, 288 k-points, 150 bands, k·p interpolation between the k-points): 82 s on 4 vCPUs (AMD EPYC)."]}}